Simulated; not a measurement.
{"formula": "C20H20Cu5N6O14", "space_group": "P-1", "property": "Bader charges", "method": {"name": "r²SCAN+rVV10, with Bader's analysis of the density", "program": "our DFT code", "known_error": "In our tests on over 100 crystals, our DFT code's and VASP's mean charges of an element differed by 0.01 e in the median, and by about 0.3 e at most, in perchlorates, where our DFT code's match a calculation with all the electrons."}, "notes": ["Sites are numbered by element in the order of the structure's list, and are given only where an element's atoms differ by 0.05 e or more.", "A Bader charge is not an oxidation state: in a salt it's usually smaller, and in an alloy it also counts how the atoms share the space.", "Our own script averages the atoms' charges, and gives any maximum of the density on a bond between two like atoms of a non-metal or metalloid to those atoms.", "The remaining notes are on the crystal's structure and ground state.", "r²SCAN binds monovalent Cu in oxides too weakly against divalent Cu and the metal, by about 0.1 eV for each Cu atom in our test against measurement. So it makes Cu₂O unstable against CuO and Cu, though the real one is stable.", "Without a U, the gap in r²SCAN+rVV10 of a compound with moments on an open d shell can be several times too narrow.", "r²SCAN+rVV10 can choose the wrong magnetic order, or give one to a crystal that really has none."], "caution": "The crystal's structure or ground state is in some doubt; see the notes after the results.", "values": {"mean_charges_e": {"Cu": 1.21, "C": 0.42, "O": -1.22, "N": -0.56, "H": 0.29}, "charges_of_unlike_sites_e": {"Cu1": 1.18, "Cu2": 1.23, "Cu3": 1.21, "C1": -0.02, "C2": -0.01, "C3": 0.0, "C4": 1.71, "C5": -0.02, "C6": -0.03, "C7": 1.71, "C8": -0.03, "C9": 0.45, "C10": 0.47, "O1": -1.15, "O2": -1.22, "O3": -1.23, "O4": -1.23, "O5": -1.23, "O6": -1.28, "O7": -1.17, "N1": -0.74, "N2": -0.2, "N3": -0.75, "H1": 0.08, "H2": 0.59, "H3": 0.09, "H4": 0.62, "H5": 0.14, "H6": 0.04, "H7": 0.06, "H8": 0.14, "H9": 0.59, "H10": 0.58}, "mean_basin_volumes_Å3": {"Cu": 10.6, "C": 9.1, "O": 15.5, "N": 10.6, "H": 4.7}}, "structure": {"cell": {"a": 8.267, "b": 8.166, "c": 10.127, "alpha": 114.1, "beta": 94.03, "gamma": 94.68}, "sites": [["Cu", "1a", 0, 0, 0], ["Cu", "2i", 0.2121, 0.2581, 0.8753], ["Cu", "2i", 0.3837, 0.6535, 0.0124], ["C", "2i", 0.0093, 0.7132, 0.6637], ["C", "2i", 0.0336, 0.416, 0.284], ["C", "2i", 0.0978, 0.2607, 0.436], ["C", "2i", 0.095, 0.5398, 0.8027], ["C", "2i", 0.1888, 0.5166, 0.3282], ["C", "2i", 0.2481, 0.3664, 0.4854], ["C", "2i", 0.258, 0.6369, 0.2616], ["C", "2i", 0.2932, 0.493, 0.4314], ["C", "2i", 0.3372, 0.07, 0.1735], ["C", "2i", 0.4863, 0.1598, 0.1733], ["O", "2i", 0.0125, 0.1338, 0.8836], ["O", "2i", 0.0923, 0.3749, 0.7768], ["O", "2i", 0.1996, 0.6686, 0.8875], ["O", "2i", 0.2301, 0.5784, 0.1229], ["O", "2i", 0.3319, 0.0115, 0.6307], ["O", "2i", 0.3497, 0.7783, 0.341], ["O", "2i", 0.4268, 0.3656, 0.8708], ["N", "2i", 0.2336, 0.0811, 0.0698], ["N", "2i", 0.3146, 0.1709, 0.0081], ["N", "2i", 0.4671, 0.2207, 0.069], ["H", "2i", 0.0629, 0.1609, 0.477], ["H", "2i", 0.0724, 0.7883, 0.1051], ["H", "2i", 0.1291, 0.791, 0.6984], ["H", "2i", 0.321, 0.9222, 0.5296], ["H", "2i", 0.2992, 0.0037, 0.2409], ["H", "2i", 0.3307, 0.3477, 0.5649], ["H", "2i", 0.4111, 0.5744, 0.4677], ["H", "2i", 0.3987, 0.8202, 0.7622], ["H", "2i", 0.4447, 0.0651, 0.6478], ["H", "2i", 0.4492, 0.3354, 0.7718]], "relaxed_in": "r²SCAN+rVV10", "starting_structure": "a measured one from the Crystallography Open Database"}, "ground_state": {"method": "r²SCAN+rVV10", "program": "our DFT code", "energy_above_hull_meV_per_atom": 230, "magnetic_order": "ferrimagnetic", "kind_of_order_is_decided_in_this_method": false}, "notes_on_the_results": {"notes": ["The remaining notes are on the crystal's structure and ground state.", "The magnetic order is undecided, since the lowest states are too close to rank with confidence."]}, "run_times": {"this_property": ["Our DFT code, r²SCAN+rVV10 single point with Bader charges (65 atoms, 80 k-points, spin-polarised): 3.1 min on 16 vCPUs (AMD EPYC)."]}}